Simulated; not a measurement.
{"title": "A matched pair for the selective deposition of Ru: Ru(chd)(CO)₃, with no inhibitor, on Ru(0001) and on TiO₂", "precursor": "Ru(chd)(CO)₃ [tricarbonyl(1,3-cyclohexadiene)ruthenium]", "co-reactant": "H₂ [hydrogen]", "series": ["Selective deposition: each precursor, with no inhibitor, on two surfaces. The first is bare Ru(0001), and the second is amorphous TiO₂ with 4.1 OH per nm²", "Selective deposition: Ru(chd)(CO)₃ [tricarbonyl(1,3-cyclohexadiene)ruthenium], with no inhibitor, on two surfaces. The first is bare Ru(0001), and the second is each member in turn"], "method": "Plane-wave PAW DFT, on periodic slabs. Learned potentials quenched any glass and proposed the poses and paths, and r²SCAN+rVV10 refined the lowest, so it gives the structures, bond lengths and charges. The other functionals' energies are single points on those structures, with hybrids only where the slab has a gap. A lower pose or path may exist, and only a few sorts of first reaction were searched.", "known_errors": "Such calculations failed our test of whether they predict a measured selectivity. A kinetic rule, which we fixed beforehand, turned their energies into a call of growth on one surface, on the other, or with no selectivity. It was right for 22 of 50 published cases (44%), where always saying “no selectivity” is right for 25. Of the 25 selective cases it got 6 and had 3 backwards, and it called 9 of the other 25 selective. Where all the functionals agreed it was right for 19 of 38. On 24 further cases it got 11, as does that same guess. This tests the slabs, the energies and that rule together, and says nothing of any one energy's accuracy. The simpler comparisons of rates that are given here weren't tested themselves, and neither they nor the methods' agreement should be read as a forecast of whether or where a film grows. Each surface is one small, ideal patch, which is taken to stay as it is. A rate is that of the most reactive site that was found, however scarce, so a face with few such sites can seem as reactive as one with many. Steps, grain boundaries, dirt, later reactions, the precursor's decomposition in the gas and the growth of nuclei are left out, so a ratio of first steps' rates isn't a film's selectivity. This method's transition states missed our check against measurements: r²SCAN+rVV10 put 18 of 19, mostly of small molecules on silicon and metals, lower against the gas than experiments do, and was off by 0.38 eV on average (76% of their mean size, or 3.7 decades in a rate at 250 °C), and rev-vdW-DF2 by 0.30 eV (59%). A second check judged r²SCAN+rVV10's mean errors by pass marks that we fixed beforehand. Its measurements are mostly of small molecules, and its desorptions mostly of weakly bound ones, near 200 K. The 55 free-energy barriers to desorption from metals were 22% off, mostly too high, which passes, but is no better than guessing one value for all (rev-vdW-DF2 was 30% off, mostly too low, and misses). Without Au and Ag r²SCAN+rVV10's error is 32%, which would miss. The 31 on bare oxides and graphite were 18% off, which passes (rev-vdW-DF2 was 29% off, and misses). The 20 prefactors of desorption were 1.5 decades off, mostly too high, which only just passes, but is no better than guessing one value for all. The 16 free-energy barriers to a first reaction on metals were 26% off, mostly too low, which misses (rev-vdW-DF2 was 26% off, mostly too low, and misses). The 14 free-energy barriers to a layer's decomposition on metals were 51% off, mostly too high, which misses, and is no better than guessing one value for all (rev-vdW-DF2 was 50% off, and misses). The worst was four times too high, in a perfect layer that left its fragments no free site, and 3 more layers gave no value. The 10 chances that a precursor reacts at a collision were 4.2 decades off, too high in 8, which misses, and is no better than guessing one value for all (rev-vdW-DF2 was 4.0 decades off, too high in 8, and misses). About half of those references are our estimates from the dose that saturates a face, whereas the calculation is for its best site. The 12 chances that H₂ or CH₄ reacts at a collision with a metal were 1.6 decades off, too high in 12, which passes (rev-vdW-DF2 was 1.0 decades off, too high in 10, and passes). The 43 full layers' densities were 27% off, which misses. On metals the outcome was right for 42 of 43 molecules that react on heating, and 18 of 27 that leave whole, which misses. Another 5 of its slowest cases hadn't ended. No rate was checked for a precursor of Mo, Ru or Hf, on a native oxide, or for any precursor on a layer.", "definitions": "Energies are electronic ones, in eV, with no zero-point term. A binding energy, a top and a reaction energy count from the surface and the molecule apart, and are negative where they lie lower. A reaction's top is its highest saddle, or what stands in for one, and its products may lie higher still. Its barrier is that top above the whole molecule's bound state, as it's given. No barrier was searched between that state and the gas or a path's start, so the desorption barrier is taken as the binding's size. A reaction's values are those of the site where its path was followed, and its product may lie lower at another. A table of the fastest reaction's rates takes each method's own fastest at each temperature. A star marks what is bound to the surface, and ·H a molecule or ligand that has taken up a hydrogen.", "rates": {"about": "Rates are by transition-state theory, from each named method's energies on r²SCAN+rVV10's structures, with a value for each temperature. The spread is the range of the methods' logarithms. rev-vdW-DF2 and optB88-vdW are close kin, so their agreement shows little. Gases are ideal, with their translation, rigid rotation, symmetry number and spin. Calculated vibrations are r²SCAN+rVV10's harmonic ones, of the whole molecule and of the surface's light atoms that it engages. A small imaginary one counts as real, and any under 50 cm⁻¹ is raised to that. Estimated vibrations come from a rule of ours, which turns a gas's rigid motions into soft vibrations and is fitted to calculated ones, so their prefactors are only typical ones. On 919 calculated states, most of them outside that fit, it misses the free energy's thermal part by 12% on average (about 13-fold in a rate at 280 °C), and by far more with bulky ligands, so it's shifted to match a like calculated state where there is one. Where H₂ meets a precursor's fragment, the estimate for a top or an added product is instead the median of the like calculated ones, which misses those by 7% on average. Every site is taken to cover 0.2 nm², to match the calculated one, to ignore its neighbours and to trap each molecule that strikes it while it's empty. Desorption follows from that by detailed balance. “At once” marks a constant over kT/h, about 10¹³ s⁻¹, where this theory fails and no spread is given. A reaction's rate is how fast an unreacted site is converted for good, if that were its only reaction. A product can fall back until its by-product leaves, or until a further step uses it up, which is assumed to take a second. Only the time that a site spends unreacted is counted, so a rate can exceed that step's. An H atom that splits off an arriving molecule on a metal is assumed not to return. The rate includes the wait for a molecule, so it can't exceed the collisions, and methods that all reach that limit may still differ on the barrier. Tunnelling, other conformers and a weakly bound molecule's free gliding are left out, so the spread isn't the whole error. These are single steps on an ideal face, and not rates of growth.", "celsius": [150, 250, 350], "pressures_Pa": {"precursor": 10, "co-reactant": 100}}, "surfaces": {"Ru(0001)": {"is": "bare Ru(0001)", "work_function_eV": {"r²SCAN+rVV10": 5.15}}, "TiO₂": {"is": "amorphous TiO₂ with 4.1 OH per nm²", "note": "This is one patch of 1.5 nm² of one glass, whose sites differ from each other and from other patches'. It has a hollow about 5 Å deep. In r²SCAN+rVV10 its three water molecules gain 1.35, 1.05 and 0.44 eV in turn, so the last is too weakly bound to stay even in moist air, and the second would probably desorb in a hot, dry reactor.", "slab's_band_edges_from_the_vacuum_eV": {"r²SCAN+rVV10": {"highest_filled": -7.81, "lowest_empty": -4.6}, "HSE06-D3(BJ)": {"highest_filled": -8.55, "lowest_empty": -4.15}}}}, "precursor_on_the_clean_surfaces": {"Ru(0001)": {"cell": "1.01 nm², 64 atoms before the gas, 3×3 k-points and 540 eV", "whole_molecule": {"held_by": "9 bonds between its C and the face's Ru, 3 bonds between its O and the face's Ru and 3 bonds between its Ru and the face's Ru", "shortest_distances_Å": {"its C to the face's Ru": 2.13, "its O to the face's Ru": 2.13, "its Ru to the face's Ru": 2.76}, "its_most_stretched_bond": "C–O, by 9%", "bader_charge_of_the_bound_molecule_e": -1.49, "binding_energy_eV": {"r²SCAN+rVV10": -4.23, "rev-vdW-DF2": -3.58, "optB88-vdW": -3.28, "spread": "0.95 eV (22%)"}, "vibrations": "calculated", "desorption": {"log10_prefactor_per_second_at_250_C": 20.9, "log10_rate_constant_per_second": {"r²SCAN+rVV10": [-29.4, -19.8, -13.3], "rev-vdW-DF2": [-21.7, -13.5, -8.0], "optB88-vdW": [-18.2, -10.7, -5.6], "spread": [11.2, 9.1, 7.7]}}}, "fastest_reaction_by_r²SCAN+rVV10_at_250_C": {"equation": "Ru(chd)(CO)₃ → Ru(chd)(CO)₂* + CO*", "doubts": ["Some of these results are doubtful; see the notes after them."], "sort": "scission of its Ru–CO bond", "lengths_at_its_top_Å": {"Ru–C, parting": 2.95}, "bader_charge_of_the_gas's_atoms_at_its_end_e": -1.12, "barrier_eV": {"r²SCAN+rVV10": 0.16, "rev-vdW-DF2": 0.14, "optB88-vdW": 0.06, "spread": "0.10 eV (62%)"}, "reaction_energy_eV": {"r²SCAN+rVV10": -4.79, "rev-vdW-DF2": -4.15, "optB88-vdW": -3.99, "spread": "0.80 eV (17%)"}, "vibrations": "calculated", "log10_prefactor_per_second_at_250_C": 13.0, "notes_on_the_results": {"doubts": ["Its reaction energy is that of a lower form of the product, to which no way was calculated."]}}, "log10_rate_of_the_fastest_reaction_per_site_per_second": {"r²SCAN+rVV10": [4.2, 4.1, 4.1], "rev-vdW-DF2": [4.2, 4.1, 4.1], "optB88-vdW": [4.2, 4.2, 4.1], "spread": [0.0, 0.1, 0.0]}, "other_reactions": [{"equation": "Ru(chd)(CO)₃ → C₉H₇O₃Ru* + H*, by C–H scission", "doubts": ["Some of these results are doubtful; see the notes after them."], "r²SCAN+rVV10": {"reaction_energy_eV": -3.67}, "notes_on_the_results": {"doubts": ["Another proposed path, which might be lower, came to nothing in DFT."]}}]}, "TiO₂": {"cell": "1.46 nm², 117 atoms before the gas, 1×1 k-points and 540 eV", "whole_molecule": {"held_by": "2 hydrogen bonds between its O and the face's H", "shortest_distances_Å": {"its O to the face's H": 2.06}, "bader_charge_of_the_bound_molecule_e": 0.01, "binding_energy_eV": {"r²SCAN+rVV10": -0.92, "rev-vdW-DF2": -0.81, "optB88-vdW": -1.12, "HSE06-D3(BJ)": -1.12, "ωB97M-V": -0.96, "spread": "0.31 eV (34%)"}, "vibrations": "calculated", "desorption": {"log10_prefactor_per_second_at_250_C": 18.1, "log10_rate_constant_per_second": {"r²SCAN+rVV10": [8.3, 10.2, 11.5], "rev-vdW-DF2": [9.8, 11.4, 12.4], "optB88-vdW": [6.0, 8.4, 9.9], "HSE06-D3(BJ)": [6.0, 8.4, 9.9], "ωB97M-V": [7.9, 9.8, 11.2], "spread": [3.8, 3.0, 2.5]}}}, "fastest_reaction_by_r²SCAN+rVV10_at_250_C": {"equation": "O–H* + Ru(chd)(CO)₃ → O–Ru(CO)₃(chd·H)*", "doubts": ["Some of these results are doubtful; see the notes after them."], "sort": "addition of the face's O–H to its chd ligand and its Ru", "lengths_at_its_top_Å": {"O–H, parting": 1.44, "H–C, forming": 1.32, "Ru–O, forming": 3.17}, "bader_charge_of_the_gas's_atoms_at_its_end_e": 0.68, "barrier_eV": {"r²SCAN+rVV10": 0.92, "rev-vdW-DF2": 0.91, "optB88-vdW": 0.9, "HSE06-D3(BJ)": 0.92, "ωB97M-V": 0.88, "spread": "0.04 eV (4%)"}, "reaction_energy_eV": {"r²SCAN+rVV10": -0.99, "rev-vdW-DF2": -0.82, "optB88-vdW": -1.2, "HSE06-D3(BJ)": -1.1, "ωB97M-V": -1.03, "spread": "0.38 eV (38%)"}, "vibrations": "calculated", "log10_prefactor_per_second_at_250_C": 11.9, "notes_on_the_results": {"doubts": ["By r²SCAN+rVV10 at 250 °C its product mostly falls back, so its rate rests on the assumed further step, and would be higher if that is quicker."]}}, "log10_rate_of_the_fastest_reaction_per_site_per_second": {"r²SCAN+rVV10": [-5.2, -7.2, -7.5], "rev-vdW-DF2": [-7.3, -8.9, -8.9], "optB88-vdW": [-2.8, -5.2, -6.5], "HSE06-D3(BJ)": [-4.0, -6.2, -7.4], "spread": [4.5, 3.7, 2.4]}, "other_reactions": [{"equation": "Ru(chd)(CO)₃ → Ru(chd)(CO)₂* + CO", "doubts": ["Some of these results are doubtful; see the notes after them."], "r²SCAN+rVV10": {"reaction_energy_with_the_by_product_in_the_gas_eV": 0.55}, "notes_on_the_results": {"doubts": ["Another proposed path, which might be lower, came to nothing in DFT."]}}]}}, "co_reactant_on_the_clean_surface": {"Ru(0001)": {"cell": "1.01 nm², 64 atoms before the gas, 3×3 k-points and 510 eV", "doubts": ["Some of these results are doubtful; see the notes after them."], "whole_molecule": {"held_by": "2 bonds between its H and the face's Ru", "shortest_distances_Å": {"its H to the face's Ru": 1.7}, "its_most_stretched_bond": "H–H, by 28%", "bader_charge_of_the_bound_molecule_e": -0.07, "binding_energy_eV": {"r²SCAN+rVV10": -0.68, "rev-vdW-DF2": -0.51, "optB88-vdW": -0.43, "spread": "0.25 eV (37%)"}, "vibrations": "calculated", "desorption": {"log10_prefactor_per_second_at_250_C": 14.7, "log10_rate_constant_per_second": {"r²SCAN+rVV10": [7.1, 8.5, 9.5], "rev-vdW-DF2": [9.1, 10.2, 10.9], "optB88-vdW": [10.1, 11.0, 11.6], "spread": [3.0, 2.5, 2.1]}}}, "fastest_reaction_by_r²SCAN+rVV10_at_250_C": {"equation": "H₂ → H* + H*", "doubts": ["Some of these results are doubtful; see the notes after them."], "sort": "scission of its H–H bond", "lengths_at_its_top_Å": {"H–H, parting": 1.17}, "bader_charge_of_the_gas's_atoms_at_its_end_e": -0.56, "barrier_eV": {"r²SCAN+rVV10": 0.02, "rev-vdW-DF2": 0.03, "optB88-vdW": 0.04, "spread": "0.02 eV"}, "top_eV": {"r²SCAN+rVV10": -0.66, "rev-vdW-DF2": -0.48, "optB88-vdW": -0.38, "spread": "0.28 eV (42%)"}, "reaction_energy_eV": {"r²SCAN+rVV10": -1.38, "rev-vdW-DF2": -1.17, "optB88-vdW": -1.04, "spread": "0.34 eV (25%)"}, "vibrations": "calculated", "notes_on_the_results": {"doubts": ["By r²SCAN+rVV10 at 250 °C its H could return within a second, so its rate holds only if that H is carried off."]}}, "log10_rate_of_the_fastest_reaction_per_site_per_second": {"r²SCAN+rVV10": [6.3, 6.2, 6.2], "rev-vdW-DF2": [6.3, 6.2, 6.2], "optB88-vdW": [6.3, 6.2, 6.2], "spread": [0.0, 0.0, 0.0]}, "notes_on_the_results": {"doubts": ["The bound molecule has a bond far longer than in the gas (H–H, by 28%), so it's only loosely called whole."]}}}, "co_reactant_on_what_the_precursor_leaves_at_250_C": {"TiO₂": {"the_fragment": "It's the product of O–H* + Ru(chd)(CO)₃ → O–Ru(CO)₃(chd·H)*. The fragment is taken as given. By r²SCAN+rVV10 at 250 °C and 10 Pa it forms at 10^-2.1 s⁻¹ for each site, and falls back at 10^5.1 s⁻¹. ·H₂ marks a ligand that has taken up two hydrogens. An atom that is called the face's may be the fragment's.", "cell": "1.46 nm², 138 atoms before the gas, 1×1 k-points and 540 eV", "doubts": ["Some of these results are doubtful; see the notes after them."], "whole_molecule": {"held_by": "no bond or hydrogen bond, going by distances", "shortest_distances_Å": {"its H to the face's Ti": 2.57}, "bader_charge_of_the_bound_molecule_e": 0.01, "binding_energy_eV": {"r²SCAN+rVV10": -0.14, "rev-vdW-DF2": -0.1, "optB88-vdW": -0.13, "HSE06-D3(BJ)": -0.15, "ωB97M-V": -0.15, "spread": "0.05 eV (36%)"}, "vibrations": "calculated", "desorption": {"log10_rate_constant_per_second": {"r²SCAN+rVV10": ["at once", "at once", "at once"], "rev-vdW-DF2": ["at once", "at once", "at once"], "optB88-vdW": ["at once", "at once", "at once"], "HSE06-D3(BJ)": ["at once", "at once", "at once"], "ωB97M-V": ["at once", "at once", "at once"]}}}, "fastest_reaction_by_r²SCAN+rVV10_at_250_C": {"equation": "Ru(CO)₃(chd·H)* + H₂ → RuH(CO)₃* + chd·H₂", "sort": "transfer of its hydrogen to the fragment's chd·H", "lengths_at_its_top_Å": {"H–H, parting": 1.03, "H–C, forming": 1.6, "Ru–H, forming": 1.69}, "barrier_eV": {"r²SCAN+rVV10": 1.08, "rev-vdW-DF2": 1.15, "optB88-vdW": 1.17, "HSE06-D3(BJ)": 0.96, "ωB97M-V": 1.03, "spread": "0.21 eV (19%)"}, "top_eV": {"r²SCAN+rVV10": 0.94, "rev-vdW-DF2": 1.05, "optB88-vdW": 1.04, "HSE06-D3(BJ)": 0.82, "ωB97M-V": 0.89, "spread": "0.23 eV (24%)"}, "reaction_energy_with_the_by_product_in_the_gas_eV": {"r²SCAN+rVV10": 1.0, "rev-vdW-DF2": 0.98, "optB88-vdW": 1.15, "HSE06-D3(BJ)": 0.86, "ωB97M-V": 0.98, "spread": "0.29 eV (29%)"}, "the_same_with_the_product_settled_to_a_lower_form_which_the_rates_do_not_use_eV": {"r²SCAN+rVV10": 0.27, "rev-vdW-DF2": 0.33, "optB88-vdW": 0.47, "HSE06-D3(BJ)": 0.28, "ωB97M-V": 0.17, "spread": "0.30 eV (111%)"}, "desorption_barrier_of_the_by_product_eV": {"r²SCAN+rVV10": 0.83, "rev-vdW-DF2": 0.66, "optB88-vdW": 0.91, "HSE06-D3(BJ)": 0.82, "ωB97M-V": 0.95, "spread": "0.29 eV (35%)"}, "vibrations": "calculated", "log10_prefactor_per_second_at_250_C": 12.2}, "log10_rate_of_the_fastest_reaction_per_site_per_second": {"r²SCAN+rVV10": [-7.5, -5.2, -3.7], "rev-vdW-DF2": [-8.8, -6.3, -4.6], "optB88-vdW": [-8.6, -5.9, -3.9], "HSE06-D3(BJ)": [-6.0, -4.0, -2.7], "ωB97M-V": [-6.8, -4.7, -3.2], "spread": [2.8, 2.3, 1.9]}, "other_reactions": [{"equation": "Ru(CO)₃(chd·H)* + H₂ → RuH(CO)₃(chd·H)* + H*, with that H on an atom that held the fragment", "no_result": "DFT followed it, but its top, its product or its rate was unsound, so its values are left out. As calculated it wasn't clearly faster than those that are given, though it might be."}, {"equation": "Ru(CO)₃(chd·H)* + H₂ → Ru(CO)₂(chd·H)(H₂)* + CO", "doubts": ["Some of these results are doubtful; see the notes after them."], "r²SCAN+rVV10": {"top_eV": 1.29, "reaction_energy_with_the_by_product_in_the_gas_eV": 1.04}, "notes_on_the_results": {"doubts": ["Another proposed path, which might be lower, came to nothing in DFT."]}}], "notes_on_the_results": {"doubts": ["D3's coefficients for Ru switch near these structures, by a step of about 0.10 eV for each such atom, so HSE06-D3(BJ)'s values are less sure."]}}}, "comparison": {"about": "These are calculated steps on ideal slabs, and no forecast of whether or where a film grows, even where the methods agree. A rule that we built on such steps called 22 of 50 published cases of selective deposition rightly (44%), where always saying “no selectivity” gets 25. What follows comes from the same states as the rates above. The precursor's uptake is how often an empty site gains it for at least a second. Where the bound molecule stays that long, every collision is assumed to count, less any that a calculated saddle before that state turns back. Otherwise it's the collisions times the chance of its likeliest reaction that leaves its central atom there. It has a range where a product can fall back or carry that atom off, or where the whole molecule, if it ignored its neighbours, would fill most sites but leaves within a second, as the further step that uses that state up takes a second or no time. Where r²SCAN+rVV10 has a by-product leave within that second, its calculated exit is the further step, and gives no range.", "log10_of_the_precursor's_uptake_on_Ru(0001)_over_that_on_TiO₂": {"r²SCAN+rVV10": ["6.2 to 9.4", "6.2 to 11.4", "6.2 to 11.6"], "rev-vdW-DF2": ["7.6 to 11.5", "7.3 to 13.0", "7.1 to 13.0"], "optB88-vdW": ["3.7 to 7.0", "4.2 to 9.4", "4.5 to 10.7"], "spread": [4.5, 3.6, 2.6]}, "at_250_C": "By r²SCAN+rVV10, on Ru(0001) the precursor binds by 4.2 eV and stays, and is assumed to be taken up at every collision, which is an upper limit, as any barrier on its way in is left out. On TiO₂ the precursor is taken up by reacting (O–H* + Ru(chd)(CO)₃ → O–Ru(CO)₃(chd·H)*), at about 10^-7 s⁻¹, or at about 10^-2 s⁻¹ if that product, which can fall back, is used up at once. Its calculated uptake is at least tenfold faster on Ru(0001) by all 3 methods."}}